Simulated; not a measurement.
{"formula": "PdPt6Sb", "space_group": "P4/mmm", "property": "optical response and colour of a metal", "method": {"name": "r²SCAN", "program": "dft", "known_error": "In our tests on 21 metals, its reflectance near 633 nm missed the measured one by 4 percentage points in the median, but by 19 to 28 in copper, TiN and AuAl₂, and in an earlier test by 38 in VN."}, "notes": ["The spectrum is that of independent particles, without local fields or spin–orbit coupling. The free electrons' damping isn't calculated, but taken as 0.1 eV. The transitions between bands are smeared by 0.1 eV, and their lifetimes, which would smooth peaks and dips, are left out.", "A reflectance is a flat surface's at normal incidence, and the colour is that of its mirror reflection in daylight. They and ε are means over polarisations. The film is free-standing and has that mean ε, and the sunlight is AM1.5G. The sphere is far smaller than the wavelength, and a value for a range is a mean over photon energy.", "The lowest plasmon is taken as the first energy at which ε₁ rises through zero with an ε₂ under 2, or under 5 if that zero is sharp. The strongest peak of energy loss can lie far higher. Over 8 eV ε₁ often grazes zero, so the plasmon can be many eV wide, and another zero could have counted. Its energy hasn't been tested against measurement."], "values": {"unscreened_plasma_energy_of_free_electrons_eV": 4.33, "least_unscreened_plasma_energy_over_polarisations_eV": 4.23, "polarisation_of_plasmon_and_onset": "none, as they are those of the mean ε", "lowest_plasmon_eV": 23.76, "interband_onset_eV": null, "reflectance_percent": {"450 nm": 60, "550 nm": 64, "633 nm": 66, "650 nm": 66}, "permittivity_at_633_nm": {"ε1": -9.9, "ε2": 29}, "interband_ε2": {"0.5 eV": 124, "0.75 eV": 80, "1 eV": 44, "1.25 eV": 36, "1.5 eV": 35, "2 eV": 28, "3 eV": 15, "5 eV": 5.8}, "plasmonic_quality_−ε1/ε2_at_633_nm": 0.34, "colour_CIELAB": {"L*": 84, "a*": 0, "b*": 3, "C*": 3}, "sunlight_absorbed_by_an_opaque_piece_percent": 33, "daylight_through_a_10_nm_film_percent": 17, "width_of_hyperbolic_range_eV": 0.0, "absorption_of_a_small_sphere_in_water_um2_per_um3": {"400 to 700 nm": 13, "700 to 1350 nm": 3.7}, "mean_interband_ε2_from_800_to_2500_nm": 59}, "structure": {"cell": {"a": 4.003, "c": 7.903}, "sites": [["Pd", "1a", 0, 0, 0], ["Pt", "1c", 0.5, 0.5, 0], ["Pt", "1d", 0.5, 0.5, 0.5], ["Pt", "4i", 0, 0.5, 0.2472], ["Sb", "1b", 0, 0, 0.5]], "relaxed_in": "r²SCAN", "starting_structure": "a calculated one from the Alexandria database"}, "ground_state": {"method": "r²SCAN", "program": "dft", "energy_above_hull_meV_per_atom": 68, "magnetic_order": "none"}, "notes_on_the_results": {"notes": ["The free electrons' plasma energy is 4.33 eV (4.4 across c and 4.2 along c). The mean ε₁ first rises through zero at 5.70 eV, but with an ε₂ of 5.3 that is too damped to count as a plasmon. The lowest zero that is sharp, or has little loss, is the plasmon at 23.76 eV.", "Up to 8 eV, the mean ε₂ of the transitions between bands has a local peak of 7.4 at 6.5 eV. It is already over 1 at 0.3 eV, the lowest energy that is looked at, so no onset is given. A clear window, in which it stays under 1 just above the plasmon, is looked for only where the plasmon lies under 5 eV.", "At 633 nm, depending on the polarisation, it reflects 64% across c and 70% along c, a contrast of 6 points.", "The absorption of a small sphere of it in water has no strong, clear peak between 0.5 and 5 eV, but rises to 83 μm² per μm³ by 5 eV. The sphere's plasmon needs ε₁ near −3.5 and a small ε₂.", "From 5.46 eV to 5.82 eV, ε₁ is negative for one polarisation and positive for another, and that is the widest of several such stretches. But to count as hyperbolic it has to be larger in size than ε₂ in both, and no such range is 0.05 eV wide. Within that stretch it comes nearest at 5.76 eV, where ε is 0.39 + 5.5i across c and −0.32 + 4.5i along c."]}, "run_times": {"this_property": ["r²SCAN single point with independent-particle optics (8 atoms, 486 k-points, 146 bands, k·p interpolation between the k-points): 77 s on 4 vCPUs (AMD EPYC)."]}}